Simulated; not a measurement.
{"formula": "Bi3AsTe3S3", "space_group": "R3m", "property": "band gap under pressure", "method": {"name": "r²SCAN+rVV10, from cells of slightly less and more volume with the shape and atoms relaxed, at 0 K", "program": "dft", "known_error": "In our tests of r²SCAN on nine mostly stiff crystals without moments, the gap's dE/d ln V was on average 1.0 eV from the measured one and its dE/dP 7 meV per GPa, though a soft crystal's error per GPa can be many times that."}, "notes": ["Its molecules, chains or layers are only weakly bound to one another, so the modulus, and any slope per GPa, is rough.", "The remaining notes are on the crystal's structure and ground state.", "Without spin–orbit coupling, the gap in r²SCAN+rVV10 of a compound of Pb, Bi or Po can be far wider than the real one, as it is in PbTe and Bi₂Te₃.", "With spin–orbit coupling a gap in r²SCAN+rVV10 is usually too narrow, so it needn't be nearer the real one than the gap without."], "caution": "Some of these results are doubtful; see the notes after them.", "values": {"gap_slope_with_pressure_meV_per_GPa": 36.0, "gap_slope_with_log_volume_eV": -1.09, "least_direct_gap_slope_with_log_volume_eV": 0.83, "hydrostatic_bulk_modulus_GPa": 30.3}, "structure": {"cell": {"a": 4.109, "c": 58.888}, "sites": [["Bi", "3a", 0, 0, 0], ["Bi", "3a", 0, 0, 0.1049], ["Bi", "3a", 0, 0, 0.4996], ["As", "3a", 0, 0, 0.6104], ["Te", "3a", 0, 0, 0.1977], ["Te", "3a", 0, 0, 0.4072], ["Te", "3a", 0, 0, 0.9176], ["S", "3a", 0, 0, 0.3034], ["S", "3a", 0, 0, 0.6905], ["S", "3a", 0, 0, 0.8029]], "relaxed_in": "r²SCAN+rVV10", "starting_structure": "a calculated one, made by putting other elements into a structure from the Materials Project or the Crystallography Open Database and relaxing it with the learned potential PET-OMat"}, "ground_state": {"method": "r²SCAN+rVV10", "program": "dft", "energy_above_hull_meV_per_atom": 39, "band_gap_eV": 0.25, "band_gap_with_spin_orbit_eV": 0.0, "magnetic_order": "none"}, "notes_on_the_results": {"notes": ["With 1% less and more volume (steps of 0.01 in ln V), and the shape and atoms relaxed, the pressure changes by +0.32 and −0.28 GPa, which is a bulk modulus of 30.3 GPa. Each 1% of volume changes a by 0.14% and c by 0.71%.", "The r²SCAN+rVV10 gap changes by +11 meV when squeezed and by −11 meV when stretched, so dE/d ln V is −1.09 eV and dE/dP is 36.0 meV per GPa.", "The least direct gap changes by −8 meV when squeezed and by +9 meV when stretched, so its dE/d ln V is 0.83 eV and its dE/dP is −27.4 meV per GPa.", "Its elastic constants didn't settle whether the structure is mechanically stable, and these results are for it with its symmetry kept.", "A slope of under 1 eV in the volume is within the method's error, so even its sign is unsure.", "Spin–orbit coupling closes the gap in r²SCAN+rVV10, so these values, which leave it out, may be far off."]}, "run_times": {"this_property": ["r²SCAN+rVV10 relaxation in a fixed cell, 5 runs (10 atoms, 169 k-points): from 9 s (1 step) to 19 s (6 steps) on 16 vCPUs (AMD EPYC), summing to 73 s.", "r²SCAN+rVV10 single point with band energies, 3 runs (10 atoms, 100 k-points): from 10 s to 12 s (both of those: bands at 65 k-points) on 16 vCPUs (AMD EPYC), summing to 34 s.", "Together these used 29 vCPU-minutes."]}}